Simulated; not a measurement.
{"step": "CHC(O)CCHCHC* → CCHCHCCO* + CH*", "face": "Pt(111)", "about": "Part of a network of reactions for the thermal atomic layer deposition of Pt on itself. The slab was cut from the crystal at rev-vdW-DF2's lattice (a = 3.954 Å), and is 6.8 Å thick, with its lowest 50% of atoms held. In rev-vdW-DF2's tests of this slab with Cl, CO and an adatom, a finer k-mesh than the energies' moved an energy of adsorption by up to 0.02 eV (1.5%), a wider cell (where the site was the same) by 0.03 eV (1.7%), and more held layers by 0.04 eV (2.7%), where the percentages are of those energies' mean size.", "method": "Plane-wave PAW DFT in our DFT code. rev-vdW-DF2 made the structures and vibrations, from starts that learned potentials proposed, and r²SCAN+rVV10, optB88-vdW and RPBE are single points on those structures. optB88-vdW is close kin to rev-vdW-DF2, so their agreement shows little, and RPBE has no dispersion, so it binds large fragments too weakly. A star marks what is adsorbed. Each fragment is alone in its cell on a clean face, where a film that grows is crowded and rough. Energies are electronic, with no zero-point energy unless they say so. The slab is Pt76, with its lowest 38 atoms held, in a cell of 1.29 nm² by 25 Å, with a dipole correction. Its k-mesh is 2×2 shifted for structures and 3×3 shifted for energies, which are extrapolated from a Gaussian smearing of 0.2 eV. Each energy had a search for lower electronic states. rev-vdW-DF2's also tested for a magnet, and the other methods have spin only where it found one. Wavenumbers are with the slab held still, so by the reduced mass the stretch of a bond to one of its atoms is too low, by up to about half where that atom is much the lighter. Reactants and products are each at their lowest found, and apart, from runs that aren't among those timed here. Atoms count as bonded within 1.22 times the sum of their covalent radii plus 0.1 Å, and hollows of different stacking aren't told apart.", "search": "The learned potential PET-MAD began 18 scans and 40 guesses with the bonds half made, and refined the lowest, which it also tried at 24 other places. Another learned potential climbed from 32 copies of the lowest tops. DFT tried 4 of the lowest paths, and a lower one may exist. Moves between sites and conformers are taken to be faster than the step. One calculator jumped between all these structures, which is the likely cause of any warning on its trajectory's energy.", "known_errors": ["Against 15 barriers of small molecules on Ru, Rh, Ir and NiAl, derived from measurements (three are those of functionals that match molecular beams, one of them RPBE), the mean absolute error was 0.41 eV (46% of the mean size) in rev-vdW-DF2, 0.50 (55%) in r²SCAN+rVV10, 0.35 (39%) in optB88-vdW and 0.16 (18%) in RPBE. On average rev-vdW-DF2 put the 7 from the gas 0.56 eV (77%) too low, the 5 splittings on the surface 0.29 eV (31%) too low and the 3 recombinations 0.28 eV (22%) too high. In rev-vdW-DF2, 29 differences between them of over 0.2 eV (0.87 on average) were 58% off, and 86% had the right sign. So rev-vdW-DF2 missed our pass mark (0.2 eV and 25%, with differences under 50% off and 85% right in sign). RPBE met it. Trends between faces are barely tested. No measured case had a halogen, a precursor or a large ligand, or was on Mo or a silicide.", "A random 162 steps were searched again on PET-MAD alone, about three times as hard and from another seed. In rev-vdW-DF2 its top was over 0.1 eV lower (about 14% of a typical barrier) in 24, and that much higher in 11. Only 10 of the lower ones were converged saddles that lead to the products, and those were at most 0.5 eV lower.", "As a test of the program alone, VASP made r²SCAN+rVV10 single points on the same structures for 1099 steps of smaller fragments without spin. Its barriers differed from our DFT code's by a mean 0.004 eV (0.6% of their mean size), and by at most 0.03."], "outcome": "The top is a saddle that was converged on DFT's forces, with a negative curvature along its mode. DFT relaxations from its two sides gave the structures before and after it. Those could stop at 0.05 eV/Å, so either may be a shelf and no true minimum.", "top_above_the_reactants_eV": {"rev-vdW-DF2": 0.9, "r²SCAN+rVV10": 0.96, "optB88-vdW": 0.98, "RPBE": 0.96, "range": "0.08 eV, 8% of their mean size (0.08 eV without RPBE)"}, "reaction_energy_eV": {"rev-vdW-DF2": -0.73, "r²SCAN+rVV10": -0.84, "optB88-vdW": -0.65, "RPBE": -0.67, "range": "0.19 eV, 26% of their mean size (0.19 eV without RPBE)", "signs": "agree"}, "rates": {"about": "By transition-state theory, at kT/h over the highest in free energy of the top and the two sides, with no tunnelling, diffusion or count of equivalent paths. Where two fragments meet, a constant is per site, and is to be multiplied by both coverages. The adsorbate's atoms vibrate harmonically on a rigid slab, with imaginary modes and those under 50 cm⁻¹ raised to that, which understates the entropy of what is loosely bound.", "°C": [200, 300, 400], "forward": {"rev-vdW-DF2_zero_point_change_to_the_top_eV": -0.1, "rev-vdW-DF2_prefactor_over_the_top_at_300_°C_per_s": "1.1e+13", "log10_rate_constant_per_s": {"rev-vdW-DF2": [4.3, 5.9, 7.1], "r²SCAN+rVV10": [3.7, 5.4, 6.6], "optB88-vdW": [3.5, 5.2, 6.5], "RPBE": [3.7, 5.4, 6.6], "range": [0.8, 0.7, 0.6], "range_without_RPBE": [0.8, 0.7, 0.6]}}, "backward": {"rev-vdW-DF2_zero_point_change_to_the_top_eV": -0.03, "rev-vdW-DF2_prefactor_over_the_top_at_300_°C_per_s": "6.3e+12", "log10_rate_constant_per_s": {"rev-vdW-DF2": [-4.3, -1.3, 0.8], "r²SCAN+rVV10": [-6.1, -2.8, -0.4], "optB88-vdW": [-4.4, -1.3, 0.8], "RPBE": [-4.3, -1.3, 0.8], "range": [1.8, 1.5, 1.2], "range_without_RPBE": [1.8, 1.5, 1.2]}}}, "in_rev-vdW-DF2": {"apart": {"CHC(O)CCHCHC*": "C to 3 Pt; C to 1 Pt (×2); C to 2 Pt", "CH*": "C to 3 Pt", "CCHCHCCO*": "C to 3 Pt; C to 2 Pt; C to 1 Pt"}, "along_the_path": {"before": {"eV_against_the_top_on_the_structures_mesh": -0.52, "parting_C7–C8_Å": 1.49, "bonded": "C to 3 Pt; C to 1 Pt; C to 2 Pt"}, "top": {"eV_against_the_top_on_the_structures_mesh": 0.0, "parting_C7–C8_Å": 1.83, "bonded": "C to 3 Pt (×2); C to 1 Pt (×2)"}, "after": {"eV_against_the_top_on_the_structures_mesh": -1.14, "parting_C7–C8_Å": 2.76, "bonded": "C to 3 Pt (×2); C to 2 Pt; C to 1 Pt"}}, "at_the_top": {"bonds_to_the_slab_Å": {"C1–Pt(s)": [1.97, 2.02, 2.07], "C6–Pt(s)": [2.0], "C7–Pt(s)": [2.25], "C8–Pt(s)": [2.0, 2.09, 2.15]}, "own_bonds_Å": {"C1–C2": 1.42, "C2–C4": 1.39, "C4–C6": 1.4, "C6–C7": 1.45, "C7–C8": 1.83, "C7–O10": 1.22}, "bader_charge_e": -0.43, "bader_charges_e": {"C1": -0.23, "C2": 0.01, "C4": 0.03, "C6": -0.08, "C7": 0.91, "C8": -0.31, "O10": -1.05}, "work_function_eV": {"clean": 5.95, "with_it": 5.53}, "d_band_centre_of_the_bonded_atoms_when_clean_eV": -2.18, "largest_move_of_a_slab_atom_Å": 0.19, "wavenumbers_cm-1": "463i 96 138 165 255 299 327 365 381 411 454 511 531 581 659 673 742 745 887 952 1015 1090 1130 1202 1363 1403 1629 2924 3082 3099", "structure_Å": "C1 0.00 0.00 1.19; C2 -0.28 0.00 2.58; H3 0.09 0.80 3.23; C4 -1.08 -1.06 3.01; H5 -1.43 -1.17 4.04; C6 -1.45 -1.97 2.02; C7 -2.41 -3.04 2.22; C8 -1.91 -4.54 1.31; H9 -1.91 -5.14 2.24; O10 -3.16 -3.22 3.16; Pt(s) -0.75 -1.64 0.17; Pt(s) -1.08 1.30 0.08; Pt(s) 1.64 0.15 0.10; Pt(s) -3.11 -3.23 0.09; Pt(s) -0.33 -4.40 0.10; Pt(s) -2.66 -6.05 0.07"}}, "run_times": ["a search for a fragment's poses with the learned potential PET-MAD (86 atoms): 781 s on 16 vCPUs (AMD EPYC).", "a search for a step's saddles with the learned potential PET-MAD (86 atoms): 1,137 s on 16 vCPUs (Intel Xeon).", "rev-vdW-DF2 search for a saddle and its ends in our DFT code, with the learned potential PET-MAD choosing the steps, 2 runs (86 atoms): 1,425 to 5,204 s each on 16 vCPUs (Intel Xeon).", "rev-vdW-DF2 relaxation of a slab in our DFT code (76 atoms): 85 s on 16 vCPUs (Intel Xeon).", "rev-vdW-DF2 single point on a slab in our DFT code, with a search for lower electronic states, 3 runs (76 to 86 atoms): 26 to 911 s each on 16 vCPUs (AMD EPYC, Intel Xeon).", "r²SCAN+rVV10 single point on a slab in our DFT code, with a search for lower electronic states, 2 runs (76 to 86 atoms): 201 to 446 s each on 16 vCPUs (AMD EPYC, Intel Xeon).", "optB88-vdW single point on a slab in our DFT code, with a search for lower electronic states, 2 runs (76 to 86 atoms): 95 to 106 s each on 16 vCPUs (AMD EPYC).", "RPBE single point on a slab in our DFT code, with a search for lower electronic states, 2 runs (76 to 86 atoms): 88 to 148 s each on 16 vCPUs (Intel Xeon).", "searches for saddles and their ends with a learned potential, and not DFT (86 atoms): 14 s on one shared H100.", "rev-vdW-DF2 force constants of an adsorbate by finite differences in our DFT code, 2 runs (86 atoms): 723 to 1,064 s each on 16 vCPUs (AMD EPYC, Intel Xeon)."]}